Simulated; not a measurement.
{"formula": "CaCuCl4", "space_group": "P2_1/c", "property": "relaxed structure and formation energy", "method": {"name": "r²SCAN+U+rVV10 (U = 3 eV on Cu)", "program": "dft", "known_error": "On oxides, oxysalts and halides of mono- and divalent Cu in our tests, each left out of the fit of its elements' energies, it missed measured formation enthalpies by 0.02 eV per atom on average. Its competing phases and elements may have used any of our builds. Put on one zero, their energies agreed within 0.13 meV per atom in nine of ten, but about one magnetic run in fifty ended in another state."}, "notes": ["The hull is built from a list of measured and predicted phases of these elements, in the same method. Most of those were relaxed by a learned potential and then loosely by DFT, which in a few left the potential's cell as it was.", "The energies of the metals with a U, and of O₂, F₂ and Cl₂, each have a shift that is fitted to measured formation enthalpies.", "A label such as Cl1 counts that element's sites, in the structure's order.", "The formation energy is relative to fcc Ca, Cu's fitted energy and Cl₂'s fitted energy.", "Our list of phases has no other structure of this formula, so none was compared.", "In our tests on five chlorides and bromides, the gap in r²SCAN with a U was up to 1.5 eV too narrow.", "r²SCAN+U+rVV10 can choose the wrong magnetic order, or give one to a crystal that really has none."], "caution": "Some of these results are doubtful; see the notes after them.", "values": {"formation_energy_eV_per_atom": -1.688, "energy_above_hull_meV_per_atom": 56, "band_gap_eV": 1.53, "gap_is_direct": false, "least_direct_gap_eV": 1.67, "density_g_per_cm3": 2.83, "volume_Å3_per_atom": 23.99, "magnetic_order": "ferromagnetic", "kind_of_order_is_decided_in_this_method": false, "net_moment_μB_per_formula_unit": 1.0, "dimensions_of_bonding": 3, "is_polar": false, "nearest_neighbours_Å": {"Cu–Cl": 2.28, "Ca–Cl": 2.71}, "neighbours": {"Ca": "6 Cl (2 at 2.71, 2 at 2.72 and 2 at 2.73 Å) [CaCl₆ octahedron, angles 73 to 107°]", "Cu": "6 Cl (2 at 2.28, 2 at 2.32 and 2 at 2.92 Å) [CuCl₆ octahedron, uneven bonds]", "Cl1": "1 Cu at 2.32 Å and 2 Ca at 2.71 and 2.73 Å", "Cl2": "2 Cu at 2.28 and 2.92 Å and 1 Ca at 2.72 Å"}, "shortest_distances_of_other_pairs_Å": {"Ca–Cu": 3.78}, "lowest_mixture_of_other_formulas": [{"formula": "CuCl2", "space_group": "C2/m", "share_of_atoms": 0.5, "formation_energy_eV_per_atom": -0.754, "structure_is_from": "the Materials Project"}, {"formula": "CaCl2", "space_group": "Pbca", "share_of_atoms": 0.5, "formation_energy_eV_per_atom": -2.734, "structure_is_by_analogy": true}], "energy_above_that_mixture_meV_per_atom": 56}, "structure": {"cell": {"a": 7.283, "b": 6.03, "c": 7.442, "beta": 118.26}, "sites": [["Ca", "2a", 0, 0, 0], ["Cu", "2d", 0.5, 0, 0.5], ["Cl", "4e", 0.1922, 0.202, 0.3685], ["Cl", "4e", 0.3479, 0.7423, 0.7339]], "relaxed_in": "r²SCAN+U+rVV10 (U = 3 eV on Cu)", "before_relaxation": {"source": "a calculated one from the Alexandria database", "space_group": "P2_1/c", "cell": {"a": 7.391, "b": 6.284, "c": 7.679, "beta": 119.48}, "sites": [["Ca", "2a", 0, 0, 0], ["Cu", "2d", 0.5, 0, 0.5], ["Cl", "4e", 0.1828, 0.1871, 0.3714], ["Cl", "4e", 0.3527, 0.7243, 0.7338]]}}, "notes_on_the_results": {"notes": ["DFT reaches this structure both by itself and after a learned potential has taken the relaxation's first steps. No distortion of lower symmetry was looked for, except any that an order of spins or orbitals brings, so the crystal may be unstable against one.", "Through its 6 Cl, Ca shares edges with 2 Cu, and corners with 4 Ca (Ca–Cl–Ca 124°) and 4 Cu. Through its 6 Cl, Cu shares edges with 2 Ca, and corners with 4 Ca and 4 Cu (Cu–Cl–Cu 134°).", "The CaCl₂ in the mixture lies 10 meV per atom below a measured form, which is in space group Pnnm (COD 1011280).", "The magnetic order is undecided, since the lowest states are too close to rank with confidence.", "Occupations of the d shells' natural orbitals, out of 1 for each spin, with U = 3 eV on Cu: Cu, majority 1.00 × 3, 0.99 × 2 and minority 1.00 × 3, 0.99, 0.44.", "The electrons with a U may settle in several states, and this is the lowest that a search found in this cell.", "The band gap runs from the top of the valence bands at the zone-boundary point k = (0.5, 0, 0) in the majority spin to the bottom of the conduction bands at a point near k = (0.02, 0.05, −0.37) in the other. The least direct gap within one spin lies at Γ. Here k is in the reciprocal axes of the conventional cell."]}, "run_times": {"relaxation_and_ground_state": ["The learned potential PET-MAD, first guess at the structure, which DFT may not use (12 atoms): 17 s on 4 vCPUs (AMD EPYC).", "r²SCAN+U+rVV10 single point, 13 runs (12 atoms): from 7 s (36 k-points, light settings) to 26 s (48 k-points, spin-polarised, light settings) on 4 vCPUs, summing to 3.2 min.", "r²SCAN+U+rVV10 single point, 15 runs (spin-polarised): from 7 s (12 atoms, 36 k-points, light settings) to 2.4 min (48 atoms, 48 k-points) on 16 vCPUs (Intel Xeon), summing to 6.9 min.", "r²SCAN+U+rVV10 search for the lowest filling of the orbitals, 3 runs (12 atoms, 8 k-points, spin-polarised, light settings): 36 s to 2.4 min each on 4 vCPUs (Intel Xeon), summing to 5.4 min.", "r²SCAN+U+rVV10 relaxation, 2 runs (12 atoms, spin-polarised): 15 s (24 k-points, 5 steps) and 21 s (36 k-points, 8 steps) on 16 vCPUs (Intel Xeon).", "r²SCAN+U+rVV10 single point with band energies, 3 runs (12 atoms, 192 k-points, spin-polarised): from 24 s (bands at 33 k-points) to 40 s (bands at 88 k-points) on 16 vCPUs (Intel Xeon), summing to 90 s.", "Together these used 3.0 vCPU-hours."]}}